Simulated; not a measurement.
{"step": "Al(CH3)Cl* → Al(CH3)* + Cl*", "face": "Al₃Sc(111)", "about": "Part of a network of reactions for the thermal atomic layer deposition of Al3Sc on itself. The slab was cut from the crystal at rev-vdW-DF2's lattice (a = 4.094 Å), and is 7.3 Å thick, with its lowest 50% of atoms held and Al and Sc outermost. In rev-vdW-DF2 it had the lowest surface energy of 9 endings of 5 low-index faces that aren't polar, each in its smallest cell, at chemical potentials midway between those of the film's equilibria with its two neighbouring solids. In rev-vdW-DF2's tests of this slab with Cl, CO and an adatom, a finer k-mesh than the energies' moved an energy of adsorption by up to 0.03 eV (2.3%), a wider cell (where the site was the same) by 0.04 eV (2.8%), and more held layers by 0.11 eV (7.6%), where the percentages are of those energies' mean size.", "method": "Plane-wave PAW DFT in our DFT code. rev-vdW-DF2 made the structures and vibrations, from starts that learned potentials proposed, and r²SCAN+rVV10, optB88-vdW and RPBE are single points on those structures. optB88-vdW is close kin to rev-vdW-DF2, so their agreement shows little, and RPBE has no dispersion, so it binds large fragments too weakly. A star marks what is adsorbed. Each fragment is alone in its cell on a clean face, where a film that grows is crowded and rough. Energies are electronic, with no zero-point energy unless they say so. The slab is Al48Sc16, with its lowest 32 atoms held, in a cell of 1.16 nm² by 25 Å, with a dipole correction. Its k-mesh is 2×2 shifted for structures and 3×3 shifted for energies, which are extrapolated from a Gaussian smearing of 0.2 eV. Each energy had a search for lower electronic states. rev-vdW-DF2's also tested for a magnet, and the other methods have spin only where it found one. Wavenumbers are with the slab held still, so by the reduced mass the stretch of a bond to one of its atoms is too low, by up to about half where that atom is much the lighter. Reactants and products are each at their lowest found, and apart, from runs that aren't among those timed here. Atoms count as bonded within 1.22 times the sum of their covalent radii plus 0.1 Å, and hollows of different stacking aren't told apart.", "search": "The learned potential PET-MAD began 18 scans and 40 guesses with the bonds half made, and refined the lowest, which it also tried at 24 other places. Another learned potential climbed from 32 copies of the lowest tops. DFT tried 3 of the lowest paths, and a lower one may exist. Moves between sites and conformers are taken to be faster than the step. One calculator jumped between all these structures, which is the likely cause of any warning on its trajectory's energy.", "known_errors": ["Against 15 barriers of small molecules on Ru, Rh, Ir and NiAl, derived from measurements (three are those of functionals that match molecular beams, one of them RPBE), the mean absolute error was 0.41 eV (46% of the mean size) in rev-vdW-DF2, 0.50 (55%) in r²SCAN+rVV10, 0.35 (39%) in optB88-vdW and 0.16 (18%) in RPBE. On average rev-vdW-DF2 put the 7 from the gas 0.56 eV (77%) too low, the 5 splittings on the surface 0.29 eV (31%) too low and the 3 recombinations 0.28 eV (22%) too high. In rev-vdW-DF2, 29 differences between them of over 0.2 eV (0.87 on average) were 58% off, and 86% had the right sign. So rev-vdW-DF2 missed our pass mark (0.2 eV and 25%, with differences under 50% off and 85% right in sign). RPBE met it. Trends between faces are barely tested. No measured case had a halogen, a precursor or a large ligand, or was on Mo or a silicide.", "In all 26 whole reactions that were checked against tabulated enthalpies (of metal halides, carbonyls and RuO₄), all four methods put the way from the gaseous precursor to the film too far uphill, by a mean 1.6 to 1.9 eV a molecule (47% to 57% of the mean size). Their spread doesn't show this error, and how it's shared among the steps is unknown.", "A random 162 steps were searched again on PET-MAD alone, about three times as hard and from another seed. In rev-vdW-DF2 its top was over 0.1 eV lower (about 14% of a typical barrier) in 24, and that much higher in 11. Only 10 of the lower ones were converged saddles that lead to the products, and those were at most 0.5 eV lower.", "As a test of the program alone, VASP made r²SCAN+rVV10 single points on the same structures for 1099 steps of smaller fragments without spin. Its barriers differed from our DFT code's by a mean 0.004 eV (0.6% of their mean size), and by at most 0.03."], "outcome": "The top is a saddle that was converged on DFT's forces, with a negative curvature along its mode. DFT relaxations from its two sides gave the structures before and after it. Those could stop at 0.05 eV/Å, so either may be a shelf and no true minimum.", "top_above_the_reactants_eV": {"rev-vdW-DF2": 0.2, "r²SCAN+rVV10": 0.19, "optB88-vdW": 0.2, "RPBE": 0.16, "range": "0.04 eV, 21% of their mean size (0.01 eV without RPBE)"}, "reaction_energy_eV": {"rev-vdW-DF2": 0.03, "r²SCAN+rVV10": -0.02, "optB88-vdW": 0.04, "RPBE": 0.07, "range": "0.09 eV, of values near zero (0.06 eV without RPBE)", "signs": "too near zero to tell"}, "rates": {"about": "By transition-state theory, at kT/h over the highest in free energy of the top and the two sides, with no tunnelling, diffusion or count of equivalent paths. Where two fragments meet, a constant is per site, and is to be multiplied by both coverages. The adsorbate's atoms vibrate harmonically on a rigid slab, with imaginary modes and those under 50 cm⁻¹ raised to that, which understates the entropy of what is loosely bound.", "°C": [200, 300, 400], "forward": {"rev-vdW-DF2_zero_point_change_to_the_top_eV": -0.02, "rev-vdW-DF2_prefactor_over_the_top_at_300_°C_per_s": "6.3e+12", "log10_rate_constant_per_s": {"rev-vdW-DF2": [10.8, 11.2, 11.4], "r²SCAN+rVV10": [10.9, 11.2, 11.5], "optB88-vdW": [10.8, 11.2, 11.4], "RPBE": [11.2, 11.5, 11.7], "range": [0.4, 0.3, 0.3], "range_without_RPBE": [0.1, 0.0, 0.1]}}, "backward": {"rev-vdW-DF2_zero_point_change_to_the_top_eV": -0.01, "rev-vdW-DF2_prefactor_over_the_top_at_300_°C_per_s": "3.8e+12", "log10_rate_constant_per_s": {"rev-vdW-DF2": [10.9, 11.2, 11.4], "r²SCAN+rVV10": [10.4, 10.8, 11.1], "optB88-vdW": [11.0, 11.3, 11.5], "RPBE": [11.7, 11.9, 12.0], "range": [1.3, 1.1, 0.9], "range_without_RPBE": [0.6, 0.5, 0.4]}}}, "in_rev-vdW-DF2": {"apart": {"Al(CH3)Cl*": "Al to 2 Al and 1 Sc; Cl to 1 Sc", "Al(CH3)*": "Al to 3 Al", "Cl*": "Cl to 1 Al and 1 Sc"}, "along_the_path": {"before": {"eV_against_the_top_on_the_structures_mesh": -0.24, "parting_Al1–Cl6_Å": 2.28, "bonded": "Al to 2 Al and 1 Sc; Cl to 1 Sc"}, "top": {"eV_against_the_top_on_the_structures_mesh": 0.0, "parting_Al1–Cl6_Å": 3.18, "bonded": "Al to 3 Al; Cl to 1 Sc"}, "after": {"eV_against_the_top_on_the_structures_mesh": -0.16, "parting_Al1–Cl6_Å": 4.13, "bonded": "Al to 3 Al; Cl to 1 Al and 1 Sc"}}, "at_the_top": {"bonds_to_the_slab_Å": {"Al1–Al(s)": [2.6, 2.6, 2.76], "Cl6–Sc(s)": [2.37]}, "own_bonds_Å": {"Al1–C2": 1.96, "C2–H3": 1.1, "C2–H4": 1.1, "C2–H5": 1.1}, "bader_charge_e": -0.43, "bader_charges_e": {"Al1": 0.93, "C2": -0.72, "H3": 0.02, "H4": 0.01, "H5": 0.02, "Cl6": -0.69}, "work_function_eV": {"clean": 4.43, "with_it": 4.69}, "d_band_centre_of_the_bonded_atoms_when_clean_eV": 1.95, "largest_move_of_a_slab_atom_Å": 0.36, "wavenumbers_cm-1": "42i 39 61 73 79 102 162 199 262 625 627 650 1153 1390 1391 2941 3024 3030", "structure_Å": "Al1 0.00 0.00 1.81; C2 -0.13 -0.29 3.75; H3 -1.06 0.16 4.12; H4 -0.13 -1.36 3.98; H5 0.71 0.19 4.27; Cl6 -0.06 3.09 2.54; Al(s) 0.02 -2.03 -0.07; Al(s) -1.55 0.59 -0.19; Al(s) 1.59 0.60 -0.16; Sc(s) 0.02 3.03 0.17"}}, "run_times": ["a search for a fragment's poses with the learned potential PET-MAD (70 atoms): 657 s on 16 vCPUs (AMD EPYC).", "a search for a step's saddles with the learned potential PET-MAD (70 atoms): 704 s on 16 vCPUs (AMD EPYC).", "rev-vdW-DF2 search for a saddle and its ends in our DFT code, with the learned potential PET-MAD choosing the steps, 2 runs (70 atoms): 202 to 729 s each on 16 vCPUs (AMD EPYC).", "rev-vdW-DF2 relaxation of a slab in our DFT code (64 atoms): 17 s on 16 vCPUs (AMD EPYC).", "rev-vdW-DF2 single point on a slab in our DFT code, with a search for lower electronic states, 3 runs (64 to 70 atoms): 14 to 229 s each on 16 vCPUs (AMD EPYC).", "r²SCAN+rVV10 single point on a slab in our DFT code, with a search for lower electronic states, 2 runs (64 to 70 atoms): 59 to 104 s each on 16 vCPUs (AMD EPYC).", "optB88-vdW single point on a slab in our DFT code, with a search for lower electronic states, 2 runs (64 to 70 atoms): 23 to 37 s each on 16 vCPUs (AMD EPYC).", "RPBE single point on a slab in our DFT code, with a search for lower electronic states, 2 runs (64 to 70 atoms): 12 to 31 s each on 16 vCPUs (AMD EPYC).", "searches for saddles and their ends with a learned potential, and not DFT (70 atoms): 22 s on one shared H100.", "rev-vdW-DF2 force constants of an adsorbate by finite differences in our DFT code (70 atoms): 288 s on 16 vCPUs (AMD EPYC)."]}